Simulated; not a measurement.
{"formula": "Hf3FeAl12", "space_group": "P4/mmm", "property": "magnetic ordering temperature, exchange couplings and magnons", "method": {"name": "r²SCAN linear response, with a classical Monte Carlo", "program": "The DFT code and UppASD 6.0.2"}, "notes": ["The spins are turned slightly, with all the electrons free to relax, and the energy is mapped on E = −Σ J e·e over pairs of unit vectors, so a positive J favours parallel spins.", "The response is on a k-mesh of 216 points, with 332 empty bands and a smearing of 0.1 eV.", "The model leaves out anisotropy, which can hold a collinear order against a small gain.", "The Curie–Weiss temperature is much rougher than an ordering temperature, and can have the wrong sign where couplings compete.", "A coupling's neighbours are the number of such pairs that an atom of its first site has, on average.", "The values leave out spin–orbit coupling.", "The remaining notes are on the crystal's structure and ground state.", "r²SCAN puts the magnetic metals Cr, Fe and Co too low in energy beside many of their compounds, so one that has been made can seem unstable, most of all where that element is among its competing phases.", "A non-collinear magnetic order, of which none was calculated, may be lower.", "r²SCAN can give a metal moments that are too large, or that the real one lacks, and can choose the wrong order."], "caution": "Some of these results are doubtful; see the notes after them.", "structure": {"cell": {"a": 4.028, "c": 15.836}, "sites": [["Hf", "1a", 0, 0, 0], ["Hf", "2g", 0, 0, 0.258], ["Fe", "1b", 0, 0, 0.5], ["Al", "1c", 0.5, 0.5, 0], ["Al", "1d", 0.5, 0.5, 0.5], ["Al", "2h", 0.5, 0.5, 0.2601], ["Al", "4i", 0, 0.5, 0.1295], ["Al", "4i", 0, 0.5, 0.3914]], "relaxed_in": "r²SCAN", "starting_structure": "a calculated one from the Alexandria database"}, "values": {"neel_temperature_K": null, "mean_field_temperature_K": null, "curie_weiss_temperature_K": -498, "model_keeps_the_order": false, "magnon_bandwidth_meV": null, "mean_spins_with_what_they_induce_μB": {"Fe": 1.87}, "chief_couplings": [{"pair": "Fe–Fe", "distance_Å": 4.03, "neighbours": 4, "spins": "half opposed", "J_meV": -25.4}, {"pair": "Fe–Fe", "distance_Å": 5.7, "neighbours": 4, "spins": "opposed", "J_meV": -9.9}, {"pair": "Fe–Fe", "distance_Å": 9.01, "neighbours": 8, "spins": "half opposed", "J_meV": 2.0}]}, "ground_state": {"method": "r²SCAN", "program": "dft", "energy_above_hull_meV_per_atom": 63, "magnetic_order": "antiferromagnetic"}, "notes_on_the_results": {"notes": ["In this calculation it is a metal.", "All of one atom's couplings add up to: Fe +36.5 meV. In such a sum each counts as positive where it favours this order. The model fades them out between 7 and 14 Å, and each sum is of the faded ones, though the chief couplings are given whole. Pairs that the crystal's symmetry relates have different couplings in this order, which no Heisenberg model on a rigid lattice would give. The couplings are therefore averaged, and then add up to: Fe +39.5 meV. In the model, parallel spins lie 84 meV per spin above this order, with the structure held.", "Cooled in UppASD, the model ends in a spiral or canted state, 9.8 meV per spin below this order. That gain is 33.3% of the cooled state's energy. In that state the Fe–Fe pairs at 4.03 Å that are parallel in this order have a mean cosine of −0.63, and the Fe–Fe pairs at 5.70 Å that are opposed in this order have a mean cosine of +0.17. That is for the averaged couplings. With those that were calculated, a small turn lowers this order's energy markedly, so a canted state or another order may lie lower.", "In a classical Monte Carlo (UppASD) the cooled state orders at 51 K, against 229 K in mean field. Since that state isn't the collinear order that was calculated, neither of its temperatures is given as a value. Couplings from small turns may not hold so far from the calculated order, so they suggest only that turning some spins would lower it. In one direction its order has next to no stiffness, since its layers or chains are hardly coupled or since couplings cancel, and a lone layer or chain of such spins never quite orders. So the Monte Carlo's figure is only an estimate: the temperature at which the order spreads across the finite sample that was simulated, or across one of its layers. Whether and where the real crystal orders would depend on its anisotropy and on quantum fluctuations, which are left out. In at least one direction its spins are joined only by pairs over 10.5 Å apart, whose couplings the model mostly or wholly fades out, so the metal's own may be stronger."]}, "run_times": {"this_property": ["r²SCAN single point (32 atoms, 36 k-points, spin-polarised, light settings): 7 s on 16 vCPUs (AMD EPYC).", "r²SCAN single point with exchange couplings (32 atoms, 216 k-points, spin-polarised): 25 min on 32 vCPUs (Intel Xeon).", "UppASD, classical Heisenberg Monte Carlo temperature scan with the model's ground state (2 spins and 36 couplings per cell, supercells of some thousands of spins): 2.0 min on 16 vCPUs (AMD EPYC).", "Together these used 14 vCPU-hours."]}}